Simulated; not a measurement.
{"material": "amorphous SiO₂/largely crystalline HfO₂ with an oxide layer of 75% Pa and 25% V", "family": "dipole layers between amorphous silica and largely crystalline hafnia", "design": {"dopant": "V", "codopant": "Pa", "share": 75}, "added_cations_1e14_per_cm2": {"Pa": 5.44, "V": 1.81}, "method": "Learned potentials made this structure. NEP89 quenched the two films, and PET-MAD relaxed them, and then, with every mass set to 25 u, melted the middle of the stack at 5000 K, held it at 3200 K for 4.5 ps, cooled it to 1400 K in 9 ps and then to 100 K, and relaxed it. r²SCAN at 500 eV (PAW, Γ point, dipole correction) then relaxed it for up to 12 steps, towards 0.12 eV/Å. Atoms tagged 0 stayed where the potentials put them, and those tagged 2 moved as one body. The undoped stacks' and crystalline oxides' values were calculated beforehand in the DFT code, with the same PAW files. A threshold shift is the vacuum step of a blank, which is the same stack with a layer of HfO₂, less this stack's.", "check_against_measurements": "This method missed its check: for six elements, differences between mean shifts were 0.32 V off, where 0.25 was allowed and predicting no change gives 0.44. That supports a large change's direction, and not its size. The other quantities are unchecked. No measured shift was compared for Pa. No measured shift was compared for V.", "limits": "There is no silicon channel, gate metal or fixed charge, and the layer was put at the interface by hand. The potentials have no explicit long-range electrostatics. PET-MAD's energies favour large dipoles more than r²SCAN's do, so it probably exaggerates differences between layers. The slab's free faces can set its gap. The melt's height is fixed by an assumed volume for each oxide, which the added thickness mostly repeats.", "note": "This is one small glass. Its step scatters from glass to glass by 0.6 to 1.2 V, depending on the layer, so only the mean of many is a prediction. A state's shares are as the DFT code divides it among the atoms, and another division would give other shares.", "zero_of_the_shifts": "The blank only adds HfO₂ to HfO₂, which should shift nothing, yet its vacuum step lies 0.26 ± 0.05 V from that of the stack with no layer, for an unknown cause. So the zero of these shifts is unsure by about that much, and those from the blank were mostly more negative than the measured ones.", "threshold_shift_of_all_cells_V": {"mean": -0.267, "standard_error": 0.06, "cells": 127, "mean_from_the_stack_with_no_layer": -0.001}, "r2SCAN": {"vacuum_step_hafnia_less_silica_eV": -1.499, "slab_gap_eV": 2.36, "highest_filled_state_shares": {"Si": 0.0, "O": 0.95, "Hf": 0.05, "Pa": 0.01, "V": 0.0}, "lowest_empty_state_shares": {"Si": 0.0, "O": 0.22, "Hf": 0.03, "Pa": 0.04, "V": 0.71}, "threshold_shift_V": -0.285, "largest_force_left_eV_per_angstrom": 0.106, "dopants": {"Pa": {"effective_coordination_number": 5.62, "oxygen_bond_angstrom": 2.197, "share_of_its_oxygens_on_Si": 0.26, "share_of_its_oxygens_on_Hf": 0.44}, "V": {"effective_coordination_number": 4.08, "oxygen_bond_angstrom": 1.741, "share_of_its_oxygens_on_Si": 0.0, "share_of_its_oxygens_on_Hf": 0.56}}, "Si_O_Si_bridges": 45, "oxygens_on_one_Si": 6, "O_O_bonds": 0}, "structure_from_the_learned_potentials": {"cell_angstrom": [10.5, 10.5, 30.0], "elements": "Si Si Si O O Si O Si O O O O O Si O Si O Si O O O Si O O Si O O O O O Si Si Si O Si Si O Si O O O O Si O Si O O O O O Si Si O O O Si Si O O O Si O O Si O O O O O O O O O O Hf O Hf Hf Hf O O Hf O O O O O O Hf Hf O Hf Hf O O Hf Hf O O Hf Hf Hf O O O Hf O Hf O Hf Hf O O O O O Hf O O Hf O O O O O O O O O O Hf O O O O O Hf O O Hf O O O Hf O O O O Pa Pa O Pa Pa O O O O V V O O Pa O O O O O O O O O Pa", "tags": "0111111110000101010111011111001000110011111001111100000000010000100101112111222211211221122121221212212121112212111211221111212112112221212222211111111111111111111111111111", "positions_angstrom": [[6.223, 4.49, 6.682], [6.359, 4.399, 9.749], [8.489, 2.59, 10.654], [3.978, 2.898, 12.629], [4.016, 8.639, 14.114], [1.394, 5.427, 10.654], [1.059, 4.987, 9.161], [10.212, 6.863, 12.394], [5.464, 7.871, 16.343], [4.187, 0.811, 6.031], [7.568, 8.087, 6.133], [6.368, 3.982, 8.21], [7.666, 4.291, 5.934], [4.908, 5.798, 11.604], [9.73, 7.758, 7.614], [3.923, 1.342, 12.149], [4.166, 2.169, 8.225], [8.702, 0.4, 12.296], [9.373, 4.705, 7.868], [8.683, 2.023, 12.146], [2.34, 1.047, 12.446], [1.291, 10.324, 12.504], [4.89, 8.663, 6.486], [0.081, 5.522, 11.592], [7.252, 7.231, 12.673], [7.138, 5.81, 9.854], [7.268, 7.967, 11.222], [7.554, 0.002, 11.137], [3.679, 10.112, 8.325], [10.27, 10.38, 7.342], [7.56, 0.193, 9.484], [9.988, 9.17, 8.356], [6.169, 7.696, 6.942], [6.127, 0.39, 8.507], [6.449, 7.264, 10.025], [2.924, 4.119, 12.784], [9.416, 6.224, 5.584], [9.2, 7.764, 6.079], [9.759, 3.475, 10.259], [2.239, 4.238, 11.32], [3.014, 6.704, 15.349], [10.327, 8.007, 11.215], [1.253, 8.328, 10.45], [8.571, 9.499, 9.033], [10.389, 3.931, 8.881], [4.937, 7.126, 10.66], [8.381, 1.583, 9.368], [7.09, 3.351, 10.693], [2.056, 6.909, 10.441], [8.381, 10.316, 13.764], [9.216, 4.729, 6.238], [3.746, 9.859, 6.705], [6.428, 7.874, 8.565], [5.076, 3.48, 6.076], [2.205, 9.547, 6.164], [0.645, 10.102, 6.008], [0.906, 2.618, 6.339], [0.977, 9.071, 8.976], [0.717, 1.18, 5.536], [4.935, 4.598, 10.508], [3.995, 2.358, 6.605], [5.842, 6.102, 6.644], [2.51, 2.918, 6.213], [4.596, 0.791, 8.988], [4.345, 1.036, 10.573], [0.59, 2.769, 7.959], [10.373, 3.712, 5.662], [2.025, 9.303, 11.463], [10.183, 8.895, 5.313], [6.236, 5.925, 12.58], [4.95, 0.498, 13.058], [3.796, 5.562, 12.753], [9.793, 4.78, 22.864], [4.305, 1.162, 17.968], [2.354, 8.792, 15.321], [2.873, 9.454, 19.143], [1.044, 0.646, 23.158], [6.293, 8.554, 24.254], [2.789, 3.307, 24.257], [6.293, 10.028, 22.865], [10.103, 3.41, 18.487], [9.748, 2.352, 20.542], [6.292, 2.055, 22.672], [0.892, 3.486, 20.72], [6.624, 8.044, 13.895], [4.541, 2.011, 24.63], [1.043, 2.016, 24.63], [4.44, 1.101, 20.875], [6.505, 2.356, 20.56], [9.793, 3.309, 24.257], [2.794, 10.03, 22.871], [9.736, 7.193, 20.552], [6.29, 3.306, 24.256], [8.234, 8.633, 20.542], [1.043, 7.264, 24.63], [9.796, 8.558, 24.259], [4.775, 10.167, 19.4], [2.793, 2.058, 22.671], [7.006, 5.838, 15.916], [4.543, 0.644, 23.156], [4.54, 5.892, 23.15], [8.083, 10.199, 19.315], [6.296, 7.304, 22.668], [6.513, 0.96, 19.098], [8.039, 2.011, 24.628], [0.839, 10.159, 18.927], [4.708, 6.074, 21.003], [2.529, 2.216, 20.514], [8.044, 7.261, 24.623], [1.042, 5.897, 23.154], [6.394, 7.454, 20.563], [1.039, 4.458, 24.683], [9.991, 6.204, 18.88], [7.386, 9.708, 16.394], [1.057, 0.843, 20.994], [4.541, 4.452, 24.678], [1.09, 4.97, 19.171], [1.069, 6.181, 21.026], [9.799, 2.06, 22.673], [2.794, 8.556, 24.257], [0.929, 7.737, 16.256], [2.971, 3.889, 19.493], [4.599, 4.934, 17.13], [8.074, 0.855, 21.073], [8.041, 4.453, 24.679], [7.997, 6.199, 21.09], [9.795, 10.03, 22.87], [5.547, 3.512, 19.281], [3.651, 10.156, 16.093], [6.292, 4.778, 22.865], [2.676, 7.789, 20.524], [2.982, 2.337, 16.154], [4.544, 7.259, 24.623], [2.792, 7.307, 22.67], [9.804, 7.31, 22.671], [9.474, 9.245, 18.038], [8.042, 5.892, 23.152], [1.551, 4.899, 17.189], [2.79, 4.78, 22.868], [8.043, 0.642, 23.157], [4.545, 9.701, 24.682], [8.041, 9.702, 24.682], [1.045, 9.706, 24.687], [4.482, 5.208, 19.157], [1.308, 10.287, 16.866], [0.718, 6.986, 13.644], [10.286, 0.109, 11.948], [8.921, 7.796, 15.726], [0.994, 5.724, 15.453], [9.439, 9.822, 15.781], [8.733, 6.743, 13.002], [5.416, 2.978, 16.672], [5.608, 9.851, 14.751], [9.719, 0.914, 19.134], [6.278, 6.383, 18.83], [9.509, 1.412, 16.291], [5.252, 4.057, 14.841], [9.268, 3.053, 16.979], [2.815, 1.005, 17.063], [0.765, 8.631, 20.284], [4.622, 8.651, 20.784], [7.413, 7.409, 17.158], [5.953, 1.361, 15.597], [9.71, 4.223, 15.88], [8.12, 3.417, 20.577], [1.942, 1.429, 18.687], [2.771, 6.47, 19.077], [1.988, 4.248, 14.069], [1.128, 9.801, 14.054], [7.596, 3.216, 17.217], [6.381, 8.947, 18.906], [5.029, 6.112, 15.098]]}, "structure_after_r2SCAN": {"cell_angstrom": [10.5, 10.5, 30.0], "elements": "Si Si Si O O Si O Si O O O O O Si O Si O Si O O O Si O O Si O O O O O Si Si Si O Si Si O Si O O O O Si O Si O O O O O Si Si O O O Si Si O O O Si O O Si O O O O O O O O O O Hf O Hf Hf Hf O O Hf O O O O O O Hf Hf O Hf Hf O O Hf Hf O O Hf Hf Hf O O O Hf O Hf O Hf Hf O O O O O Hf O O Hf O O O O O O O O O O Hf O O O O O Hf O O Hf O O O Hf O O O O Pa Pa O Pa Pa O O O O V V O O Pa O O O O O O O O O Pa", "tags": "0111111110000101010111011111001000110011111001111100000000010000100101112111222211211221122121221212212121112212111211221111212112112221212222211111111111111111111111111111", "positions_angstrom": [[6.223, 4.49, 6.682], [6.369, 4.411, 9.742], [8.486, 2.605, 10.64], [3.966, 2.975, 12.613], [4.1, 8.666, 14.017], [1.408, 5.456, 10.607], [1.062, 4.995, 9.128], [10.21, 6.903, 12.3], [5.488, 8.022, 16.209], [4.187, 0.811, 6.031], [7.568, 8.087, 6.133], [6.368, 3.982, 8.21], [7.666, 4.291, 5.934], [4.935, 5.836, 11.583], [9.73, 7.758, 7.614], [3.906, 1.431, 12.102], [4.166, 2.169, 8.225], [8.725, 0.418, 12.232], [9.373, 4.705, 7.868], [8.683, 2.038, 12.134], [2.306, 1.155, 12.315], [1.293, 10.407, 12.391], [4.89, 8.663, 6.486], [0.088, 5.549, 11.538], [7.285, 7.264, 12.657], [7.162, 5.814, 9.853], [7.331, 7.976, 11.197], [7.545, 0.02, 11.116], [3.679, 10.112, 8.325], [10.27, 10.38, 7.342], [7.561, 0.207, 9.461], [9.988, 9.17, 8.356], [6.169, 7.696, 6.942], [6.127, 0.39, 8.507], [6.49, 7.274, 10.017], [2.916, 4.2, 12.762], [9.416, 6.224, 5.584], [9.2, 7.764, 6.079], [9.761, 3.488, 10.263], [2.264, 4.288, 11.284], [2.945, 6.827, 15.31], [10.318, 8.042, 11.139], [1.273, 8.348, 10.425], [8.571, 9.499, 9.033], [10.389, 3.931, 8.881], [4.979, 7.169, 10.663], [8.38, 1.599, 9.354], [7.084, 3.36, 10.693], [2.076, 6.934, 10.418], [8.472, 10.317, 13.705], [9.216, 4.729, 6.238], [3.746, 9.859, 6.705], [6.428, 7.874, 8.565], [5.076, 3.48, 6.076], [2.205, 9.547, 6.164], [0.645, 10.102, 6.008], [0.906, 2.618, 6.339], [0.977, 9.071, 8.976], [0.717, 1.18, 5.536], [4.944, 4.637, 10.493], [3.995, 2.358, 6.605], [5.842, 6.102, 6.644], [2.51, 2.918, 6.213], [4.596, 0.791, 8.988], [4.368, 1.075, 10.563], [0.59, 2.769, 7.959], [10.373, 3.712, 5.662], [2.045, 9.328, 11.434], [10.183, 8.895, 5.313], [6.25, 5.97, 12.584], [4.893, 0.579, 13.052], [3.814, 5.63, 12.727], [9.734, 5.071, 22.635], [4.257, 1.423, 17.775], [2.434, 8.897, 15.186], [2.84, 9.708, 18.935], [0.985, 0.936, 22.928], [6.234, 8.844, 24.025], [2.73, 3.598, 24.028], [6.234, 10.318, 22.636], [10.065, 3.619, 18.271], [9.673, 2.618, 20.311], [6.233, 2.346, 22.443], [0.826, 3.739, 20.508], [6.675, 8.129, 13.843], [4.482, 2.301, 24.4], [0.983, 2.306, 24.4], [4.398, 1.394, 20.648], [6.443, 2.606, 20.323], [9.733, 3.6, 24.028], [2.735, 10.321, 22.642], [9.689, 7.494, 20.331], [6.23, 3.597, 24.027], [8.189, 8.916, 20.292], [0.984, 7.554, 24.401], [9.736, 8.849, 24.029], [4.73, 10.426, 19.198], [2.734, 2.348, 22.442], [6.934, 5.974, 15.84], [4.483, 0.934, 22.927], [4.481, 6.183, 22.921], [8.03, 10.459, 19.047], [6.236, 7.595, 22.438], [6.464, 1.236, 18.827], [7.979, 2.302, 24.399], [0.813, 10.43, 18.802], [4.618, 6.38, 20.778], [2.483, 2.492, 20.297], [7.984, 7.551, 24.394], [0.983, 6.188, 22.925], [6.33, 7.734, 20.359], [0.979, 4.748, 24.454], [9.916, 6.453, 18.677], [7.53, 9.759, 16.308], [1.004, 1.111, 20.755], [4.482, 4.742, 24.449], [1.032, 5.233, 19.011], [1.019, 6.448, 20.798], [9.739, 2.35, 22.444], [2.734, 8.847, 24.027], [0.867, 8.041, 16.059], [2.929, 4.182, 19.353], [4.542, 5.139, 16.923], [7.989, 1.113, 20.822], [7.982, 4.744, 24.45], [7.95, 6.499, 20.867], [9.736, 10.321, 22.641], [5.482, 3.753, 19.016], [3.71, 10.263, 15.978], [6.232, 5.068, 22.635], [2.657, 8.045, 20.312], [2.922, 2.426, 15.869], [4.485, 7.549, 24.394], [2.732, 7.598, 22.441], [9.744, 7.6, 22.442], [9.544, 9.439, 17.901], [7.982, 6.183, 22.923], [1.485, 5.126, 17.035], [2.73, 5.07, 22.639], [7.983, 0.933, 22.928], [4.486, 9.991, 24.452], [7.982, 9.993, 24.453], [0.986, 9.996, 24.458], [4.429, 5.487, 18.922], [1.307, 10.492, 16.699], [0.748, 7.111, 13.513], [10.295, 0.147, 11.814], [8.975, 7.797, 15.666], [0.9, 5.914, 15.327], [9.623, 9.851, 15.674], [8.761, 6.741, 12.966], [5.446, 3.104, 16.583], [5.635, 9.95, 14.686], [9.662, 1.164, 18.922], [6.223, 6.609, 18.665], [9.557, 1.497, 16.141], [5.24, 4.149, 14.782], [9.291, 3.144, 16.769], [2.768, 1.17, 16.86], [0.753, 8.906, 20.14], [4.569, 8.955, 20.61], [7.433, 7.562, 17.021], [5.93, 1.417, 15.557], [9.738, 4.286, 15.639], [8.045, 3.681, 20.332], [1.915, 1.7, 18.455], [2.728, 6.743, 18.843], [1.961, 4.419, 14.019], [1.155, 9.92, 13.95], [7.607, 3.299, 16.995], [6.306, 9.19, 18.72], [4.986, 6.242, 14.989]]}, "run_times": ["melt and quench of 2 cells with the learned potential PET-MAD, 64 runs (172 atoms): 1,989 to 6,439 s each on 4 vCPUs (AMD EPYC, Intel Xeon).", "r²SCAN relaxation, 128 runs (172 atoms): 423 to 2,079 s each on 16 vCPUs (AMD EPYC, Intel Xeon).", "HSE06 single point, 4 runs (172 atoms): 623 to 1,666 s each on 16 vCPUs (AMD EPYC, Intel Xeon)."]}